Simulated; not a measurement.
{"formula": "GdCu3(OH)6Cl3", "space_group": "P-3m1", "property": "orbital make-up of the electronic states", "method": {"name": "r²SCAN+U (U = 3 eV on Cu), with Löwdin's projections of the states", "program": "our DFT code", "known_error": "In our tests on eleven compounds of Cr to Ni, VASP's U, which acts on other orbitals than our DFT code's, gave the d states 1 to 9 points more of the valence edge, in one made the lowest empty state another band's, and moved the d states' centre up by up to 0.4 eV and the anion's p down by up to 0.6 in the five where those were compared, while another choice of orbitals often changes a share by 10 to 60% of itself."}, "notes": ["Our DFT code projects the states on free atoms' orbitals, made orthogonal by Löwdin's method, and our own script averages over energy, so counts and shares are approximate.", "A shell's centre is the mean energy of the middle 80% of its filled states, over all its element's atoms, and its marks are the means around their 10% and 90% points. Its count includes its share of the bonds, so a formally empty shell has one too.", "What a shell has below the lowest energy that is counted, as in the 2s bands of N, O and F, is left out, so its count can be short.", "r²SCAN puts Gd's filled 4f states about 3 eV too high, and its empty ones too low.", "Energies are from the valence-band top, and states are counted down to −12 eV. A shell may have gaps between its marks, so its centre is a mean and needn't be a level. Weight in a distant band can pull a mark far out, and the centre too.", "The U lowers the filled states of the shell that it acts on and raises the empty ones, so these figures depend on its size.", "The shares of the highest filled and the lowest empty state are means over any states that are degenerate with them. Those within 0.3 eV can differ, since a flatter band nearby can outweigh that state.", "The rest of the states lies in shells that aren't named, such as most elements' outer s, or in no orbital, as between the atoms. Most metals' empty p shells aren't projected on, so their neighbours' counts and shares take in part of that weight.", "The d shell of Gd is wide enough to take in part of the neighbours' states, so its weight in the filled states can be too high.", "These states are calculated without spin–orbit coupling, which would split Gd 4f.", "The remaining notes are on the crystal's structure and ground state.", "In our tests on ten oxides and oxychlorides of divalent Cu, the gap in r²SCAN with a U missed measured ones by 0.4 eV on average, and was from 1.0 too narrow to 0.4 too wide.", "r²SCAN+U can choose the wrong magnetic order, or give one to a crystal that really has none."], "caution": "The crystal's structure or ground state is in some doubt; see the notes after the results.", "values": {"filled_shells": {"Gd 5d": {"electrons_per_atom": 1.1, "centre_eV": -3.5, "lower_mark_eV": -6.5, "upper_mark_eV": -1.2}, "Gd 4f": {"electrons_per_atom": 7.1, "centre_eV": -2.94, "lower_mark_eV": -3.2, "upper_mark_eV": -2.5}, "Cu 3d": {"electrons_per_atom": 9.2, "centre_eV": -3.14, "lower_mark_eV": -5.4, "upper_mark_eV": -1.5}, "O 2p": {"electrons_per_atom": 5.1, "centre_eV": -3.74, "lower_mark_eV": -6.6, "upper_mark_eV": -0.9}, "H 1s": {"electrons_per_atom": 0.3, "centre_eV": -5.99, "lower_mark_eV": -7.0, "upper_mark_eV": -2.5}, "Cl 3p": {"electrons_per_atom": 5.6, "centre_eV": -0.99, "lower_mark_eV": -2.6, "upper_mark_eV": -0.1}}, "shares_within_0.3_eV_of_the_valence_band_top_percent": {"Cl 3p": 54, "O 2p": 26, "Cu 3d": 18, "the rest": 2}, "shares_within_0.3_eV_of_the_conduction_band_bottom_percent": {"Cu 3d": 69, "O 2p": 23, "Cl 3p": 1, "the rest": 5}, "shares_of_the_highest_filled_state_percent": {"Cl 3p": 54, "O 2p": 25, "Cu 3d": 18, "Gd 5d": 1, "the rest": 1}, "shares_of_the_lowest_empty_state_percent": {"Cu 3d": 72, "O 2p": 19, "Gd 5d": 1, "Cl 3p": 1, "the rest": 6}}, "structure": {"cell": {"a": 6.814, "c": 5.601}, "sites": [["Gd", "1a", 0, 0, 0], ["Cu", "3e", 0.5, 0, 0], ["O", "6i", 0.193, 0.807, 0.1326], ["H", "6i", 0.2085, 0.7915, 0.3036], ["Cl", "1b", 0, 0, 0.5], ["Cl", "2d", "1/3", "2/3", 0.6332]], "relaxed_in": "r²SCAN+U (U = 3 eV on Cu)", "starting_structure": "a calculated one from the Open Quantum Materials Database"}, "ground_state": {"method": "r²SCAN+U", "program": "our DFT code", "energy_above_hull_meV_per_atom": 0, "magnetic_order": "antiferromagnetic", "kind_of_order_is_decided_in_this_method": false}, "notes_on_the_results": {"notes": ["The remaining notes are on the crystal's structure and ground state.", "The magnetic order is undecided, since the lowest states are too close to rank with confidence.", "In its magnetic order, a distortion shifts atoms by up to 0.03 Å, which is averaged out in the structure that is given.", "The electrons with a U may settle in several states, and this is the lowest that a search found in this cell."]}, "run_times": {"this_property": ["Our DFT code, r²SCAN+U single point with density of states (38 atoms, 5×5×5 k-mesh, 10×10×10 k-mesh for the density of states, spin-polarised): 3.8 min on 16 vCPUs (AMD EPYC)."]}}